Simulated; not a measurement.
{"property": "core-level binding energies and their shifts (XPS)", "surface": "bare Mo(110)", "species": "Zr(NMe2)4 (tetrakis(dimethylamido)zirconium), adsorbed whole. 3 of its N are each bonded to 1 Mo of the surface.", "structure_from": "r²SCAN+rVV10 in our DFT code relaxed it, after a search with a learned potential. It's the lowest structure found in which the adsorbate stays whole, and its reactions, which may lead lower, weren't searched for. In that functional it lies at -3.87 eV from the clean slab and the free adsorbate.", "series": ["Core levels after adsorption of compounds of Zr on bare Mo(110), changing the ligands", "Core levels after adsorption of the compounds M(NMe2)4 on bare Mo(110), changing the central atom M", "Core levels after adsorption of Zr(NMe2)4 on the close-packed faces of bare metals, changing the metal", "Core levels after adsorption of Zr(NMe2)4 on the metals, nitrides and oxides that meet in selective deposition, changing the surface"], "slab": "The slab was cut from the bulk crystal, with 4 atomic layers. The lowest 2 are held at the bulk's places. Here its cell has 64 Mo, Zr, 8 C, 4 N and 24 H in all, on 1.12 nm², which makes 0.89 of the added species per nm².", "definition": "A binding energy is the energy that takes one electron out of that atom's core shell, with the other electrons relaxed and the nuclei held, as in the main line of an X-ray photoelectron spectrum (XPS). It counts from the Fermi level. For a shift from a gas, the clean face's work function is added. A shift is this line less the other, so that a positive one is a higher binding energy. Its initial-state part is the change in the depth of the shell's Kohn–Sham level without a hole, and its final-state part is the rest, which is negative where the hole is better screened. Satellites, multiplets and vibrations are left out.", "method": "Plane-wave PAW DFT in VASP 6.6.1, in r²SCAN, RPBE and PBEsol, all on that one structure, with a cutoff of 450 eV, real-space projectors, Gaussian smearing of 0.15 eV, a Γ-centred 3×3 mesh, and the Coulomb kernel cut off across the vacuum. The PAW files are Mo_sv, Zr_sv, C, N_GW and H. Each energy is the difference of two self-consistent total energies, with and without the hole (ΔSCF). The hole is spherical and has no spin, and the rest of the core is frozen. The runs have no spin. The electron goes to the Fermi level. Our own classical correction, for a charge and its mirror image with the calculated dipole, takes out the repulsion of the hole's periodic images. Charges are Bader's, from critic2, and count the hole's own. They're only a rough guide to a shift, since a hole makes its atom's basin swell, and the border between two atoms of one element moves easily. So a species' gain of Bader electrons overstates what the hole draws from the slab, most of all where its atom is bonded to the surface. A bond here is a distance within about 0.4 Å of the sum of two covalent radii.", "scale": "The calculation gives only differences, so each functional is made to match one measured line of each element, which no shift depends on: Zr 3d5/2 at 178.8 eV from the Fermi level in zirconium (as given by the X-Ray Data Booklet); N 1s at 405.52 eV in NH3 gas (as given by Jana and Herbert, 2023); C 1s at 290.84 eV in CH4 gas (as given by Wang and Chong, 2025); Mo 3d5/2 at 227.9 eV from the Fermi level in molybdenum (as given by the X-Ray Data Booklet).", "known_errors": "Our lab check was on faces of metals, clean and with atoms or small molecules. r²SCAN missed 19 measured shifts of the substrate's own top atoms by 0.07 eV on average, or 20% of their mean size (RPBE by 0.06 eV and PBEsol by 0.06 eV), and by 0.1 at most, and had the right sign in 15 of the 15 of 0.2 eV or more. It missed 34 binding energies by 0.20 eV on average, or 0.05% (RPBE by 0.26 eV and PBEsol by 0.27 eV), and by 0.7 at most. In a change of those from one species or surface to another it missed by 0.29 eV, or 23% of the changes' mean size. That met our own marks. It had no case like this one, with such a species on this sort of substrate, so these values' errors may be larger. A transition metal's own line in a compound is less sure: r²SCAN missed 6 measured shifts of Ti, Cr, Fe and Co between gases by 0.45 eV on average, or 18% (HSE06 by 0.30 eV). The scale of Zr is set in a metallic crystal, and carries over to other materials less well. On such scales r²SCAN's binding energies of gases were off from measurements by -0.1 to +0.1 eV for Sn, -1.2 to -0.3 eV for Ti, -1.1 to -0.3 eV for Cr, +0.3 to +0.4 eV for Fe and +0.2 to +0.9 eV for Co (at most 0.3%), and no other element was tested. A distance between such a line and another element's has that error too, and shifts between like compounds should be surer. On the molecules by which we chose the PAW files, r²SCAN's shifts differed on average from those of all-electron PySCF, whose whole core relaxes, by 0.05 eV for Zr (2%; 4 molecules; 0.05 eV in the final-state part alone), 0.04 eV for N (1%; 8 molecules; 0.02 eV in the final-state part alone), 0.05 eV for C (1%; 10 molecules; 0.03 eV in the final-state part alone) and 0.17 eV for Mo (3%; 4 molecules; 0.04 eV in the final-state part alone). In tests on Al, Cu or Ru, a line moved by 0.02 eV on average and 0.07 at most with the holes twice as far apart, at the same coverage (6 holes, in PBEsol); by 0.01 eV on average and 0.02 at most with a finer k-mesh (6 holes, in PBEsol); by 0.04 eV on average and 0.14 at most with a cutoff of 600 eV and exact projectors (6 holes, in r²SCAN). At the top of a tall species the holes' distance moved one by 0.11 eV. No thicker slab of a metal was tested. No shift of a surface species from a free molecule was checked against measurements, and such a one also has the error of the face's vacuum level. The lines are for this coverage, and include the field of the species in the other cells. In three PBEsol tests outside metals, a quarter of the coverage moved a line by 0.14 to 0.37 eV, or 14 to 27% of the species' change to the vacuum level. A line also depends on its structure: bonds 0.02 Å shorter moved one molecule's Hf 4f by 0.22 eV.", "substrate": {"about": "Its own lines are of a hole in a supercell of 64 atoms of the bulk crystal, at the slab's calculated lattice. The scales' crystals have lattices of their own, so even a pure metal's line can differ a little from the one that sets its scale.", "binding_energy_eV": {"Mo 3d5/2": {"r²SCAN": 227.9, "RPBE": 227.9, "PBEsol": 227.9}}, "clean_face's_work_function_eV": {"r²SCAN": 4.63, "RPBE": 4.45, "PBEsol": 4.74}, "work_function_with_the_species_in_r²SCAN_eV": 3.0}, "lines": [{"line": "Zr 3d5/2", "atom": "Zr1", "which_is": "Zr in Zr(NMe2)4, bonded to 4 N", "atoms_like_it_with_itself": 1, "bond_lengths_ang": {"N": [2.09, 2.18, 2.18, 2.22]}, "height_over_the_clean_face's_outermost_heavy_atom_ang": 2.7, "binding_energy_eV": {"r²SCAN": 179.81, "RPBE": 179.72, "PBEsol": 179.64}, "shifts": [{"from": "free Zr(NMe2)4's Zr bonded to 4 N", "eV": {"r²SCAN": -0.77, "RPBE": -0.86, "PBEsol": -0.55}, "initial-state_part_in_r²SCAN_eV": 1.88, "final-state_part_in_r²SCAN_eV": -2.65}], "in_r²SCAN": {"bader_charge_without_and_with_the_hole_e": [2.1, 1.74], "species'_gain_of_bader_electrons_with_the_hole": 1.11, "correction_for_the_hole's_images_already_included_eV": 0.0}}, {"line": "N 1s", "atom": "N2", "which_is": "N in Zr(NMe2)4, bonded to 2 C and Zr, and to Mo of the surface", "atoms_like_it_with_itself": 3, "bond_lengths_ang": {"C": [1.46, 1.47], "Zr": [2.18], "surface Mo": [2.31]}, "height_over_the_clean_face's_outermost_heavy_atom_ang": 2.4, "binding_energy_eV": {"r²SCAN": 398.65, "RPBE": 398.65, "PBEsol": 398.78}, "shifts": [{"from": "free Zr(NMe2)4's N bonded to 2 C and Zr", "eV": {"r²SCAN": 0.44, "RPBE": 0.31, "PBEsol": 0.51}, "initial-state_part_in_r²SCAN_eV": 2.56, "final-state_part_in_r²SCAN_eV": -2.12}], "in_r²SCAN": {"bader_charge_without_and_with_the_hole_e": [-1.29, -1.23], "species'_gain_of_bader_electrons_with_the_hole": 0.62, "range_of_the_like_atoms'_initial-state_shifts_from_this_one_eV": [-0.01, 0.16], "correction_for_the_hole's_images_already_included_eV": -0.01}}, {"line": "C 1s", "atom": "C3", "which_is": "C in Zr(NMe2)4, bonded to 3 H and N", "atoms_like_it_with_itself": 8, "bond_lengths_ang": {"H": [1.09, 1.1, 1.11], "N": [1.46]}, "height_over_the_clean_face's_outermost_heavy_atom_ang": 2.9, "binding_energy_eV": {"r²SCAN": 285.65, "RPBE": 285.56, "PBEsol": 285.52}, "shifts": [{"from": "free Zr(NMe2)4's C bonded to 3 H and N (the mean of 8 such atoms, at 290.89 eV in r²SCAN, which lie from 290.81 to 290.98)", "eV": {"r²SCAN": -0.61, "RPBE": -0.81, "PBEsol": -0.61}, "initial-state_part_in_r²SCAN_eV": 1.88, "final-state_part_in_r²SCAN_eV": -2.49}], "in_r²SCAN": {"bader_charge_without_and_with_the_hole_e": [0.32, -0.82], "species'_gain_of_bader_electrons_with_the_hole": 0.6, "range_of_the_like_atoms'_initial-state_shifts_from_this_one_eV": [-0.33, 0.16], "correction_for_the_hole's_images_already_included_eV": -0.01}}, {"line": "N 1s", "atom": "N4", "which_is": "N in Zr(NMe2)4, bonded to 2 C and Zr", "atoms_like_it_with_itself": 1, "bond_lengths_ang": {"C": [1.44, 1.45], "Zr": [2.09]}, "height_over_the_clean_face's_outermost_heavy_atom_ang": 4.8, "doubt": "With a hole in every cell the work function is under 2 eV, so the species probably draws too many electrons. In one such test, putting the holes twice as far apart cut those by 30%, and the line by 0.11 eV. The hole draws much of an electron from the slab, although it lies over 4 Å above the surface. That state may be weak in a spectrum, whose main line would then lie higher.", "binding_energy_eV": {"r²SCAN": 398.22, "RPBE": 398.18, "PBEsol": 398.33}, "shifts": [{"from": "free Zr(NMe2)4's N bonded to 2 C and Zr", "eV": {"r²SCAN": 0.02, "RPBE": -0.16, "PBEsol": 0.05}, "initial-state_part_in_r²SCAN_eV": 1.63, "final-state_part_in_r²SCAN_eV": -1.61}], "in_r²SCAN": {"bader_charge_without_and_with_the_hole_e": [-1.29, -1.2], "species'_gain_of_bader_electrons_with_the_hole": 0.76, "correction_for_the_hole's_images_already_included_eV": -0.13}}, {"line": "Mo 3d5/2", "atom": "Mo5", "which_is": "surface Mo bonded to 10 Mo, and to N of the species", "atoms_like_it_with_itself": 3, "bond_lengths_ang": {"Mo": "2.72 to 3.22", "species N": [2.31]}, "height_over_the_clean_face's_outermost_heavy_atom_ang": 0.2, "binding_energy_eV": {"r²SCAN": 227.82, "RPBE": 227.8, "PBEsol": 227.81}, "shifts": [{"from": "the substrate's own line", "eV": {"r²SCAN": -0.08, "RPBE": -0.09, "PBEsol": -0.09}, "initial-state_part_in_r²SCAN_eV": 0.03, "final-state_part_in_r²SCAN_eV": -0.11}], "in_r²SCAN": {"bader_charge_without_and_with_the_hole_e": [0.14, -0.31], "range_of_the_like_atoms'_initial-state_shifts_from_this_one_eV": [-0.11, 0.0], "correction_for_the_hole's_images_already_included_eV": 0.0}}], "agreement_of_the_functionals": {"shifts_whose_sign_they_agree_on": 3, "shifts_whose_sign_they_disagree_on": 0, "other_shifts_within_0.1_eV_of_zero_in_one_or_more": 2, "their_mean_span": "0.19 eV, or 50% of the shifts' mean size"}, "clean_face's_top_atoms'_binding_energies_in_r²SCAN_eV": ["Mo bonded to 10 Mo, 0.0 Å deep: 227.71", "Mo bonded to 14 Mo, 2.1 Å deep: 228.03"], "structure": {"about": "In Å, with z along the outward normal. The atoms with lines are numbered, and the rest of the species and the slab's nearest atoms follow.", "cell_ang": [[10.891, 0.0, 0.0], [-3.63, 10.268, 0.0], [0.0, 0.0, 24.0]], "atoms": ["Zr1 0.00 0.00 0.00", "N2 0.30 2.15 -0.26", "C3 -3.12 -0.25 0.21", "N4 0.29 -0.21 2.06", "Mo5 -1.48 -0.93 -2.52", "N -1.94 -0.97 -0.25", "C -2.01 -2.31 0.35", "H -4.05 -0.67 -0.23", "H -3.24 -0.34 1.30", "H -3.10 0.81 -0.07", "H -1.99 -2.24 1.45", "H -1.18 -2.94 0.02", "H -2.94 -2.82 0.05", "C 3.08 -0.77 0.04", "N 1.78 -1.27 -0.37", "C 1.72 -2.67 0.03", "H 3.20 0.29 -0.17", "H 3.28 -0.95 1.11", "H 3.91 -1.33 -0.48", "H 0.75 -3.12 -0.19", "H 1.94 -2.81 1.10", "H 2.52 -3.27 -0.49", "C -0.76 3.05 0.21", "C 1.55 2.64 0.33", "H -0.70 3.21 1.29", "H -1.75 2.68 -0.06", "H -0.66 4.06 -0.25", "H 2.41 2.05 -0.01", "H 1.74 3.68 0.02", "H 1.51 2.61 1.43", "C -0.78 0.56 2.67", "C 1.09 -0.83 3.08", "H -1.42 1.04 1.91", "H -1.45 -0.06 3.29", "H -0.40 1.38 3.31", "H 1.91 -1.40 2.64", "H 1.54 -0.08 3.76", "H 0.51 -1.52 3.71", "Mo 2.18 -3.49 -2.70", "Mo 4.01 -0.90 -2.70", "Mo 1.24 -0.88 -2.55", "Mo 0.38 1.70 -2.52", "Mo 3.06 -6.01 -2.71", "Mo -4.21 -0.89 -2.71", "Mo -0.57 -3.49 -2.73", "Mo -2.35 1.66 -2.73", "Mo -2.37 -2.17 -4.83", "Mo -0.53 0.37 -4.83", "Mo 3.10 1.70 -2.73", "Mo -5.09 -6.01 -2.71", "Mo -3.30 -3.47 -2.71", "Mo 0.33 -2.17 -4.82", "Mo -3.26 0.38 -4.82", "Mo -5.98 -3.47 -2.70", "Mo 5.81 1.70 -2.71", "Mo 0.33 -6.04 -2.71"]}, "run_times": ["the ground state of a slab in VASP, in PBEsol and then RPBE and then r²SCAN (101 atoms): 3,503 s on 16 vCPUs (AMD EPYC).", "a core hole of a slab in VASP, in PBEsol and then RPBE and then r²SCAN, 5 runs (101 atoms): 2,328 to 3,737 s each on 16 vCPUs (AMD EPYC, Intel Xeon)."]}